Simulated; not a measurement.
{"formula": "C11H9AuCl3N", "space_group": "P-1", "property": "Mössbauer parameters", "of": {"nucleus": "197Au"}, "method": {"name": "r²SCAN+rVV10", "program": "dft", "known_error": "Those of linear gold(I) were 11 to 38% too small, and those of square-planar gold(III) up to 1.9 mm/s off, most of all where the measured one is near zero."}, "notes": ["Spin–orbit coupling is left out, which can move the gradients at and beside Au. In our tests it moved some heavy elements' by next to nothing, and Bi's in Bi₂Se₃ by over half."], "caution": "The crystal's structure or ground state is in some doubt; see the notes after the results.", "structure": {"cell": {"a": 7.923, "b": 9.186, "c": 9.906, "alpha": 65.62, "beta": 82.87, "gamma": 68.61}, "sites": [["N", "2i", 0.0448, 0.3247, 0.2856], ["H", "2i", -0.0006, 0.7123, 0.2578], ["H", "2i", 0.1892, 0.5223, 0.9665], ["H", "2i", 0.2736, 0.1075, 0.3489], ["H", "2i", 0.3209, 0.5578, 0.3494], ["H", "2i", 0.2968, 0.2816, 0.6588], ["H", "2i", 0.2979, 0.8662, 0.015], ["H", "2i", 0.399, 0.9009, 0.2227], ["H", "2i", 0.464, 0.2498, 0.3888], ["H", "2i", 0.4967, 0.3471, 0.0772], ["Au", "2i", 0.101, 0.8228, 0.7051], ["C", "2i", 0.0363, 0.5075, 0.7424], ["C", "2i", 0.0638, 0.5777, 0.2815], ["C", "2i", 0.22, 0.2413, 0.3292], ["C", "2i", 0.2232, 0.4155, 0.8029], ["C", "2i", 0.2435, 0.4919, 0.3303], ["C", "2i", 0.2812, 0.4346, 0.9206], ["C", "2i", 0.3238, 0.3217, 0.3521], ["C", "2i", 0.3406, 0.2952, 0.7509], ["C", "2i", 0.4312, 0.7868, 0.0667], ["C", "2i", 0.4535, 0.334, 0.9845], ["C", "2i", 0.4884, 0.8059, 0.1836], ["Cl", "2i", 0.0403, 0.1385, 0.0898], ["Cl", "2i", 0.232, 0.7878, 0.4941], ["Cl", "2i", 0.2617, 0.9903, 0.6904]], "relaxed_in": "r²SCAN+rVV10", "starting_structure": "a measured one from the Crystallography Open Database"}, "values": {"sites": {"Au": {"isomer_shift_mm_per_s": null, "quadrupole_splitting_mm_per_s": 0.94, "Vzz_1e21_V_per_m2": 8.41, "asymmetry": 0.55, "Vzz_axis": "at 87° to its shortest bond (to N)"}}}, "ground_state": {"method": "r²SCAN+rVV10", "program": "dft", "energy_above_hull_meV_per_atom": 211, "magnetic_order": "none"}, "notes_on_the_results": {"notes": ["The parameters are for atoms at rest. Velocities are for the γ ray of 77.3 keV. The splitting has the sign of eQVzz, for the ground level's tabulated quadrupole moment Q of +547 mb (Stone, IAEA, INDC(NDS)-0833, 2021).", "At Au the isomer shift comes out as +1.14 mm/s.", "By Löwdin's projections in the DFT code, Au's d orbitals hold 9.19 electrons, and dxy + dx²−y² − (dxz + dyz)/2 − dz² is −0.61, with z along the axis of Vzz. These counts move charge from anions to cations, so they compare only between sites with like neighbours, and to about 0.03 electron. A positive imbalance makes Vzz more positive, but uneven p orbitals, which aren't counted, often outweigh it.", "The isomer shift is against a source in Pt, from the density at the nucleus by a straight line that is fitted to the measured shifts of 12 sites. It misses those by nearly a fifth of their range, so the shift isn't given as a value.", "The remaining notes are on the crystal's structure and ground state.", "Its volume ends 6% smaller than in the measured structure from which it began. The calculation leaves out thermal and zero-point expansion.", "In our tests on crystals of molecules, so narrow a gap in r²SCAN+rVV10 was typically 25 to 40% narrower than HSE06's."]}, "run_times": {"this_property": ["r²SCAN+rVV10 single point with electric field gradients (50 atoms, 72 k-points): 49 s on 4 vCPUs (Intel Xeon).", "r²SCAN+rVV10 single point (50 atoms, 72 k-points): 35 s on 16 vCPUs (AMD EPYC).", "Together these used 13 vCPU-minutes."]}}